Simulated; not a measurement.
{"material": "amorphous SiO₂/largely crystalline HfO₂ with an oxide layer of 50% Gd and 50% Zr", "family": "dipole layers between amorphous silica and largely crystalline hafnia", "design": {"dopant": "Gd", "codopant": "Zr", "share": 50}, "added_cations_1e14_per_cm2": {"Gd": 3.63, "Zr": 3.63}, "method": "Learned potentials made this structure. NEP89 quenched the two films, and PET-MAD relaxed them, and then, with every mass set to 25 u, melted the middle of the stack at 5000 K, held it at 3200 K for 4.5 ps, cooled it to 1400 K in 9 ps and then to 100 K, and relaxed it. r²SCAN in VASP at 420 eV (PAW, Γ point, dipole correction) then relaxed it for up to 12 steps, towards 0.12 eV/Å. Atoms tagged 0 stayed where the potentials put them, and those tagged 2 moved as one body. A threshold shift is the vacuum step of a blank, which is the same stack with a layer of HfO₂, less this stack's. The learned potential is poor for open 4f shells, so it melted Y in place of Gd, and only the DFT relaxation tells the two apart. There Gd is trivalent, with its 4f electrons held in the core, so their levels are left out of the gap. Our DFT code has no PAW file of Eu, Gd or Yb with 4f in the core, so VASP calculated these cells. The undoped ones are our DFT code's.", "check_against_measurements": "This method missed its check: for six elements, differences between mean shifts were 0.32 V off, where 0.25 was allowed and predicting no change gives 0.44. That supports a large change's direction, and not its size. The other quantities are unchecked. Measured with Gd alone, in other stacks: about −0.35 V from a cap of unknown dose, though +0.11 V without the gate's silicon overlayer (Caraveo-Frescas et al., Applied Physics Letters, 2012). No measured shift was compared for Zr.", "limits": "There is no silicon channel, gate metal or fixed charge, and the layer was put at the interface by hand. The potentials have no explicit long-range electrostatics. PET-MAD's energies favour large dipoles more than r²SCAN's do, so it probably exaggerates differences between layers. The slab's free faces can set its gap. The melt's height is fixed by an assumed volume for each oxide, which the added thickness mostly repeats.", "note": "This is one small glass. Its step scatters from glass to glass by 0.6 to 1.2 V, depending on the layer, so only the mean of many is a prediction. A state's shares are of its weight inside VASP's PAW spheres, and another division would give other shares.", "zero_of_the_shifts": "The blank only adds HfO₂ to HfO₂, which should shift nothing, yet its vacuum step lies 0.26 ± 0.05 V from that of the stack with no layer, for an unknown cause. So the zero of these shifts is unsure by about that much, and those from the blank were mostly more negative than the measured ones. This layer's mean shift is negative from the blank and positive from the stack with no layer, so the calculation doesn't show which way it moves a threshold.", "threshold_shift_of_all_cells_V": {"mean": -0.202, "standard_error": 0.063, "cells": 128, "mean_from_the_stack_with_no_layer": 0.063}, "r2SCAN": {"vacuum_step_hafnia_less_silica_eV": -2.727, "slab_gap_eV": 3.063, "highest_filled_state_shares": {"O": 0.94, "Si": 0.0, "Hf": 0.0, "Gd": 0.05, "Zr": 0.01}, "lowest_empty_state_shares": {"O": 0.15, "Si": 0.0, "Hf": 0.85, "Gd": 0.0, "Zr": 0.0}, "threshold_shift_V": 0.341, "largest_force_left_eV_per_angstrom": 0.614, "dopants": {"Gd": {"effective_coordination_number": 5.46, "oxygen_bond_angstrom": 2.308, "share_of_its_oxygens_on_Si": 0.45, "share_of_its_oxygens_on_Hf": 0.55}, "Zr": {"effective_coordination_number": 4.64, "oxygen_bond_angstrom": 2.03, "share_of_its_oxygens_on_Si": 0.65, "share_of_its_oxygens_on_Hf": 0.35}}, "Si_O_Si_bridges": 39, "oxygens_on_one_Si": 18, "O_O_bonds": 0}, "structure_from_the_learned_potentials": {"cell_angstrom": [10.5, 10.5, 29.0], "elements": "O Si Si Si O O O Si O O O Si Si O Si O Si Si Si O Si O O Si O O O Si Si O O O O O Si O O Si O O Si O O O O Si O O Si O O O O Si O Si O O O Si Si O O Si O O O O O O O O Hf O O Hf O O O O Hf O O Hf Hf O Hf O O O Hf O Hf O O O O O Hf O Hf O O O Hf O O Hf O O Hf Hf O O Hf O O O O Hf Hf O O O O Hf O Hf O O Hf O O O Hf O O O Hf O Hf O O Hf Gd O O O O Zr O O Gd O O O Zr O Gd Zr O O Zr Gd O O", "tags": "1110001111100100011011100101100111000101100000110010101100000111001000012121221112122112221111122121211122121111212222112211112222121122222211211111111111111111111111", "positions_angstrom": [[4.78, 2.646, 11.974], [3.542, 3.57, 11.361], [6.434, 7.329, 9.18], [1.159, 3.825, 6.003], [6.919, 7.622, 6.019], [6.469, 1.469, 6.24], [9.734, 4.686, 10.078], [8.434, 5.481, 10.818], [8.631, 7.144, 14.583], [5.971, 2.793, 14.136], [5.179, 9.072, 16.208], [8.874, 3.632, 6.329], [10.361, 4.846, 8.504], [4.949, 10.038, 18.827], [3.841, 4.795, 5.807], [1.033, 4.197, 7.59], [7.846, 0.888, 6.918], [7.231, 0.602, 9.985], [4.606, 9.736, 9.987], [4.77, 3.497, 5.408], [7.787, 7.011, 13.211], [9.887, 1.113, 9.98], [0.988, 3.934, 13.638], [8.081, 8.376, 6.903], [1.217, 0.791, 8.24], [7.306, 6.204, 9.92], [1.856, 8.238, 7.421], [4.05, 8.437, 15.251], [0.445, 0.021, 9.488], [8.982, 2.022, 6.622], [10.392, 9.069, 8.872], [7.056, 8.457, 13.023], [1.792, 6.408, 14.184], [7.567, 4.364, 11.558], [2.26, 1.358, 7.137], [3.602, 4.779, 7.406], [3.718, 9.927, 8.63], [7.395, 9.954, 12.554], [2.317, 4.683, 5.215], [7.584, 1.92, 10.818], [5.015, 1.674, 13.271], [7.567, 8.204, 8.462], [1.594, 2.268, 5.988], [10.159, 4.002, 5.377], [4.715, 6.122, 5.485], [6.066, 3.047, 6.291], [3.33, 4.817, 12.52], [5.406, 8.281, 10.001], [0.318, 7.854, 7.896], [0.245, 6.421, 8.67], [1.248, 10.307, 10.933], [8.157, 9.908, 6.361], [0.945, 8.925, 13.909], [4.162, 3.597, 8.348], [8.63, 0.12, 13.319], [2.244, 4.878, 13.817], [7.372, 3.883, 5.767], [3.384, 2.216, 7.949], [7.768, 0.681, 8.503], [3.17, 9.232, 7.254], [5.41, 7.195, 6.495], [2.197, 2.777, 11.205], [8.81, 6.572, 11.992], [1.355, 7.771, 14.961], [5.585, 6.609, 8.01], [2.811, 0.039, 6.361], [3.802, 9.911, 11.349], [9.612, 7.793, 6.775], [8.996, 4.578, 7.651], [4.389, 8.449, 6.563], [5.712, 3.369, 7.863], [3.232, 4.222, 14.973], [4.383, 10.326, 23.357], [6.161, 0.58, 12.879], [5.855, 10.328, 21.972], [3.23, 0.006, 19.672], [3.09, 8.584, 23.729], [8.375, 6.826, 21.778], [7.709, 7.254, 17.628], [7.343, 2.875, 18.051], [0.636, 1.576, 18.306], [8.378, 3.327, 21.779], [7.247, 8.563, 20.028], [4.383, 3.327, 23.36], [6.967, 5.08, 22.263], [7.747, 5.063, 20.047], [0.996, 4.975, 18.069], [5.85, 6.828, 21.97], [0.284, 1.576, 23.78], [0.283, 8.578, 23.782], [5.991, 1.287, 18.521], [10.158, 3.468, 18.526], [8.502, 3.175, 19.668], [7.367, 10.333, 18.023], [2.332, 8.64, 19.979], [3.13, 10.328, 21.771], [5.531, 8.576, 23.785], [2.213, 0.186, 17.953], [9.635, 3.327, 23.36], [3.668, 1.269, 14.001], [1.716, 5.081, 22.258], [1.883, 1.617, 20.098], [2.323, 3.274, 17.922], [1.827, 4.978, 20.104], [1.72, 1.579, 22.256], [0.599, 6.83, 21.967], [9.914, 6.209, 18.353], [6.97, 1.577, 22.265], [4.444, 1.801, 19.698], [9.714, 1.428, 19.82], [6.125, 8.607, 17.894], [8.466, 6.938, 19.608], [5.855, 3.328, 21.973], [8.638, 1.898, 15.526], [1.719, 8.58, 22.255], [0.604, 10.329, 21.966], [0.281, 5.078, 23.782], [5.528, 5.078, 23.785], [0.343, 4.978, 16.169], [3.284, 3.42, 19.74], [9.633, 6.828, 23.359], [8.381, 10.321, 21.779], [4.456, 4.93, 19.686], [10.105, 10.395, 17.794], [7.202, 1.54, 20.176], [8.724, 10.191, 19.549], [3.128, 3.33, 21.775], [9.638, 10.325, 23.359], [8.341, 5.08, 23.733], [8.344, 1.58, 23.734], [3.409, 6.64, 19.658], [3.088, 5.083, 23.729], [4.91, 7.413, 18.771], [5.232, 1.944, 16.748], [6.968, 8.578, 22.263], [3.123, 6.837, 21.773], [0.602, 3.33, 21.967], [3.091, 1.58, 23.728], [4.38, 6.829, 23.358], [5.531, 1.577, 23.785], [6.996, 3.005, 16.085], [8.456, 4.467, 15.635], [8.341, 8.577, 23.735], [10.103, 3.346, 15.062], [10.047, 0.105, 14.893], [2.535, 8.36, 15.977], [0.782, 1.974, 16.141], [4.082, 4.058, 9.906], [0.15, 7.748, 16.092], [9.066, 6.306, 16.307], [5.929, 4.691, 16.13], [0.962, 0.972, 13.502], [0.278, 2.049, 11.691], [3.698, 9.126, 13.866], [9.311, 2.932, 13.171], [6.626, 5.911, 13.413], [7.505, 2.747, 12.522], [4.461, 6.899, 15.025], [1.007, 8.598, 18.07], [2.338, 10.123, 12.717], [9.843, 8.513, 19.654], [5.629, 0.479, 9.858], [5.138, 5.208, 14.491], [3.1, 2.234, 15.971], [7.662, 9.865, 10.96], [2.168, 6.615, 18.09]]}, "structure_after_r2SCAN": {"cell_angstrom": [10.5, 10.5, 29.0], "elements": "O Si Si Si O O O Si O O O Si Si O Si O Si Si Si O Si O O Si O O O Si Si O O O O O Si O O Si O O Si O O O O Si O O Si O O O O Si O Si O O O Si Si O O Si O O O O O O O O Hf O O Hf O O O O Hf O O Hf Hf O Hf O O O Hf O Hf O O O O O Hf O Hf O O O Hf O O Hf O O Hf Hf O O Hf O O O O Hf Hf O O O O Hf O Hf O O Hf O O O Hf O O O Hf O Hf O O Hf Gd O O O O Zr O O Gd O O O Zr O Gd Zr O O Zr Gd O O", "tags": "1110001111100100011011100101100111000101100000110010101100000111001000012121221112122112221111122121211122121111212222112211112222121122222211211111111111111111111111", "positions_angstrom": [[4.889, 2.228, 11.818], [3.581, 3.142, 11.298], [6.449, 7.316, 9.183], [1.159, 3.825, 6.003], [6.919, 7.622, 6.019], [6.469, 1.469, 6.24], [9.849, 4.598, 10.049], [8.416, 5.247, 10.631], [8.256, 6.47, 14.602], [5.96, 2.224, 14.002], [5.225, 8.322, 16.093], [8.874, 3.632, 6.329], [10.361, 4.846, 8.504], [5.055, 9.287, 18.68], [3.841, 4.795, 5.807], [1.033, 4.197, 7.59], [7.846, 0.888, 6.918], [7.346, 0.325, 10.016], [4.604, 9.652, 9.97], [4.77, 3.497, 5.408], [7.604, 6.349, 13.135], [9.835, 1.019, 9.939], [0.966, 3.347, 13.544], [8.081, 8.376, 6.903], [1.217, 0.791, 8.24], [7.408, 6.303, 9.962], [1.856, 8.238, 7.421], [4.072, 7.869, 15.056], [0.449, -0.012, 9.453], [8.982, 2.022, 6.622], [10.392, 9.069, 8.872], [6.839, 7.72, 12.738], [1.738, 5.828, 14.009], [7.448, 4.003, 10.789], [2.26, 1.358, 7.137], [3.602, 4.779, 7.406], [3.718, 9.927, 8.63], [7.283, 9.285, 12.48], [2.317, 4.683, 5.215], [7.636, 1.443, 11.144], [5.069, 1.107, 13.043], [7.567, 8.204, 8.462], [1.594, 2.268, 5.988], [10.159, 4.002, 5.377], [4.715, 6.122, 5.485], [6.066, 3.047, 6.291], [3.39, 4.268, 12.562], [5.346, 8.178, 10.002], [0.318, 7.854, 7.896], [0.245, 6.421, 8.67], [1.199, 10.181, 10.911], [8.157, 9.908, 6.361], [0.997, 8.416, 13.745], [4.162, 3.597, 8.348], [8.484, -0.913, 13.468], [2.209, 4.299, 13.761], [7.372, 3.883, 5.767], [3.384, 2.216, 7.949], [7.768, 0.681, 8.503], [3.17, 9.232, 7.254], [5.41, 7.195, 6.495], [2.23, 2.36, 11.168], [8.769, 5.924, 12.073], [1.363, 7.215, 14.751], [5.585, 6.609, 8.01], [2.811, 0.039, 6.361], [3.774, 9.83, 11.326], [9.612, 7.793, 6.775], [8.996, 4.578, 7.651], [4.389, 8.449, 6.563], [5.712, 3.369, 7.863], [3.149, 3.671, 14.975], [4.546, 9.567, 23.17], [6.038, -0.161, 12.856], [6.019, 9.568, 21.785], [3.334, -0.739, 19.484], [3.254, 7.825, 23.542], [8.539, 6.067, 21.591], [7.793, 6.523, 17.542], [7.396, 2.136, 17.889], [0.726, 0.861, 18.167], [8.542, 2.568, 21.592], [7.364, 7.827, 19.884], [4.546, 2.568, 23.173], [7.13, 4.321, 22.077], [7.884, 4.325, 19.883], [1.092, 4.253, 17.896], [6.014, 6.069, 21.783], [0.447, 0.818, 23.593], [0.447, 7.819, 23.596], [6.089, 0.536, 18.329], [10.254, 2.789, 18.432], [8.579, 2.434, 19.48], [7.454, 9.574, 17.844], [2.454, 7.885, 19.814], [3.293, 9.569, 21.585], [5.694, 7.817, 23.598], [2.29, -0.534, 17.799], [9.798, 2.568, 23.174], [3.62, 0.898, 13.724], [1.88, 4.322, 22.071], [2.004, 0.872, 19.944], [2.398, 2.566, 17.796], [1.957, 4.242, 19.94], [1.884, 0.82, 22.07], [0.762, 6.071, 21.78], [10.081, 5.584, 18.206], [7.134, 0.818, 22.078], [4.542, 1.056, 19.482], [9.803, 0.706, 19.644], [6.208, 7.868, 17.739], [8.591, 6.216, 19.455], [6.018, 2.569, 21.786], [8.641, 1.258, 15.401], [1.883, 7.82, 22.069], [0.767, 9.57, 21.78], [0.445, 4.32, 23.596], [5.692, 4.319, 23.599], [0.372, 4.306, 16.034], [3.401, 2.68, 19.564], [9.796, 6.069, 23.173], [8.544, 9.562, 21.593], [4.569, 4.18, 19.507], [10.167, 9.689, 17.631], [7.312, 0.76, 19.991], [8.811, 9.476, 19.372], [3.291, 2.57, 21.589], [9.801, 9.566, 23.172], [8.505, 4.321, 23.547], [8.507, 0.82, 23.548], [3.525, 5.882, 19.473], [3.251, 4.324, 23.542], [5.034, 6.666, 18.64], [5.289, 1.218, 16.589], [7.132, 7.819, 22.076], [3.287, 6.078, 21.587], [0.766, 2.571, 21.781], [3.255, 0.821, 23.542], [4.543, 6.07, 23.171], [5.695, 0.818, 23.599], [6.986, 2.348, 15.93], [8.461, 3.801, 15.672], [8.505, 7.818, 23.549], [10.071, 2.685, 14.967], [9.948, -0.606, 14.916], [2.57, 7.66, 15.798], [0.788, 1.357, 16.112], [4.061, 3.892, 9.944], [0.116, 7.151, 15.836], [9.104, 5.652, 16.183], [5.873, 4.024, 16.044], [0.78, 0.553, 13.537], [0.199, 1.822, 11.723], [3.675, 8.801, 13.836], [9.084, 2.743, 13.154], [6.609, 5.012, 13.183], [7.324, 2.881, 12.328], [4.498, 6.368, 14.619], [1.06, 7.827, 17.919], [2.271, 9.822, 12.662], [9.932, 7.816, 19.527], [5.727, 0.294, 9.878], [5.036, 4.556, 14.431], [3.111, 1.556, 15.816], [7.693, 9.463, 10.908], [2.303, 5.853, 17.9]]}, "run_times": ["melt and quench of 2 cells with the learned potential PET-MAD, 64 runs (166 atoms): 2,068 to 4,930 s each on 4 vCPUs (AMD EPYC, Intel Xeon).", "r²SCAN relaxation in VASP, 128 runs (166 atoms): 1,004 to 11,550 s each on 16 vCPUs (AMD EPYC, Intel Xeon).", "HSE06 single point in VASP, 4 runs (166 atoms): 1,607 to 2,056 s each on 16 vCPUs (AMD EPYC, Intel Xeon)."]}